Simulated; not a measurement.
{"formula": "NiPd4", "space_group": "I4/mmm", "property": "band gap", "method": {"name": "HSE06, without phonons or spin–orbit coupling", "program": "dft", "known_error": "In our tests HSE06 closed several narrow gaps, of up to 0.3 eV, and an optical one of 0.75 eV. A zero can also be false where the real crystal has a lower symmetry."}, "notes": ["The remaining notes are on the crystal's structure and ground state.", "r²SCAN can give a metal moments that are too large, or that the real one lacks, and can choose the wrong order."], "values": {"band_gap_eV": 0.0}, "structure": {"cell": {"a": 2.746, "c": 18.782}, "sites": [["Ni", "2a", 0, 0, 0], ["Pd", "4e", 0, 0, 0.1968], ["Pd", "4e", 0, 0, 0.4103]], "relaxed_in": "r²SCAN", "starting_structure": "a calculated one from the Alexandria database"}, "ground_state": {"method": "r²SCAN", "program": "dft", "energy_above_hull_meV_per_atom": 2, "band_gap_eV": 0.0, "magnetic_order": "ferromagnetic"}, "notes_on_the_results": {"notes": ["Neither spin has a gap at the Fermi level in HSE06."]}, "run_times": {"this_property": ["HSE06 single point with band energies (5 atoms, 200 k-points, bands at 9 k-points, spin-polarised): 3.1 min on 16 vCPUs (AMD EPYC).", "HSE06 single point (5 atoms, 200 k-points, spin-polarised): 35 s on 16 vCPUs (AMD EPYC).", "Together these used 59 vCPU-minutes."]}}